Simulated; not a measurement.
{"formula": "NiTi4(PO4)6", "space_group": "R-3", "property": "orbital make-up of the electronic states", "method": {"name": "r²SCAN+U (U = 2.4 eV on Ni and 1.4 eV on Ti), with Löwdin's projections of the states", "program": "our DFT code", "known_error": "In our tests on eleven compounds of Cr to Ni, VASP's U, which acts on other orbitals than our DFT code's, gave the d states 1 to 9 points more of the valence edge, in one made the lowest empty state another band's, and moved the d states' centre up by up to 0.4 eV and the anion's p down by up to 0.6 in the five where those were compared, while another choice of orbitals often changes a share by 10 to 60% of itself."}, "notes": ["Our DFT code projects the states on free atoms' orbitals, made orthogonal by Löwdin's method, and our own script averages over energy, so counts and shares are approximate.", "A shell's centre is the mean energy of the middle 80% of its filled states, over all its element's atoms, and its marks are the means around their 10% and 90% points. Its count includes its share of the bonds, so a formally empty shell has one too.", "What a shell has below the lowest energy that is counted, as in the 2s bands of N, O and F, is left out, so its count can be short.", "Energies are from the valence-band top, and states are counted down to −12 eV. A shell may have gaps between its marks, so its centre is a mean and needn't be a level. Weight in a distant band can pull a mark far out, and the centre too.", "The U lowers the filled states of the shell that it acts on and raises the empty ones, so these figures depend on its size.", "The shares of the highest filled and the lowest empty state are means over any states that are degenerate with them. Those within 0.3 eV can differ, since a flatter band nearby can outweigh that state.", "The rest of the states lies in shells that aren't named, such as most elements' outer s, or in no orbital, as between the atoms. Most metals' empty p shells aren't projected on, so their neighbours' counts and shares take in part of that weight.", "The remaining notes are on the crystal's structure and ground state.", "In our tests on oxides of divalent Mn or Ni, the gap in r²SCAN with a U was mostly too narrow, by up to 1.8 eV.", "r²SCAN+U can choose the wrong magnetic order, or give one to a crystal that really has none."], "caution": "The crystal's structure or ground state is in some doubt; see the notes after the results.", "values": {"filled_shells": {"Ni 3d": {"electrons_per_atom": 8.2, "centre_eV": -2.99, "lower_mark_eV": -5.4, "upper_mark_eV": -1.6}, "Ti 3d": {"electrons_per_atom": 1.9, "centre_eV": -4.02, "lower_mark_eV": -7.3, "upper_mark_eV": -1.3}, "P 3p": {"electrons_per_atom": 1.0, "centre_eV": -5.31, "lower_mark_eV": -6.5, "upper_mark_eV": -2.4}, "O 2p": {"electrons_per_atom": 5.0, "centre_eV": -3.04, "lower_mark_eV": -6.7, "upper_mark_eV": -0.6}}, "shares_within_0.3_eV_of_the_valence_band_top_percent": {"O 2p": 98, "Ti 3d": 1, "the rest": 1}, "shares_within_0.3_eV_of_the_conduction_band_bottom_percent": {"Ti 3d": 80, "O 2p": 11, "Ni 3d": 3, "P 3p": 2, "the rest": 4}, "shares_of_the_highest_filled_state_percent": {"O 2p": 99, "the rest": 1}, "shares_of_the_lowest_empty_state_percent": {"Ti 3d": 84, "O 2p": 10, "P 3p": 1, "the rest": 5}, "other_spins_edge_below_the_valence_band_top_eV": 0.01, "other_spins_edge_above_the_conduction_band_bottom_eV": 0.0, "top_and_bottom_have_opposite_spins": true}, "structure": {"cell": {"a": 8.578, "c": 20.483}, "sites": [["Ni", "3a", 0, 0, 0], ["Ti", "6c", 0, 0, 0.1456], ["Ti", "6c", 0, 0, 0.3692], ["P", "18f", 0.0084, 0.2927, 0.7458], ["O", "18f", 0.0072, 0.1901, 0.6859], ["O", "18f", 0.0136, 0.1931, 0.8079], ["O", "18f", 0.0298, 0.8454, 0.9246], ["O", "18f", 0.0189, 0.1958, 0.4196]], "relaxed_in": "r²SCAN+U (U = 2.4 eV on Ni and 1.4 eV on Ti)", "starting_structure": "a calculated one from the Open Quantum Materials Database"}, "ground_state": {"method": "r²SCAN+U", "program": "our DFT code", "energy_above_hull_meV_per_atom": 2, "magnetic_order": "ferromagnetic", "kind_of_order_is_decided_in_this_method": false}, "notes_on_the_results": {"notes": ["The remaining notes are on the crystal's structure and ground state.", "The magnetic order is undecided, since the lowest states are too close to rank with confidence. The spins lie 8.4 Å or more apart and hardly couple, so they would be paramagnetic at all but the lowest temperatures."]}, "run_times": {"this_property": ["Our DFT code, r²SCAN+U single point with density of states (35 atoms, 4×4×4 k-mesh, 8×8×8 k-mesh for the density of states, spin-polarised): 2.0 min on 16 vCPUs (AMD EPYC)."]}}